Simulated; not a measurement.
{"formula": "VMoS4", "space_group": "P-6m2", "property": "relaxed structure and formation energy", "method": {"name": "r²SCAN+rVV10", "program": "dft", "known_error": "On layered crystals in our tests, it missed measured formation enthalpies by 0.08 eV per atom and volumes by 1.9% on average. Its competing phases and elements may have used one too. Put on one zero, their energies agreed within 0.13 meV per atom in nine of ten, but about one magnetic run in fifty ended in another state."}, "notes": ["A learned potential took the relaxation's first steps, and DFT finished it. No distortion of lower symmetry was looked for, except any that an order of spins or orbitals brings, so the crystal may be unstable against one.", "The hull is built from a list of measured and predicted phases of these elements, in the same method. Most of those were relaxed by a learned potential and then loosely by DFT, which in a few left the potential's cell as it was.", "In our tests the cohesive energies of 22 transition metals missed by 0.4 eV per atom on average, and a compound carries its elements' errors in proportion.", "A label such as S1 counts that element's sites, in the structure's order.", "Through its 6 S, V shares edges with 6 V. Through its 6 S, Mo shares edges with 6 Mo.", "The formation energy is relative to bcc V, bcc Mo and orthorhombic S₈.", "Our list of phases has no other structure of this formula, so none was compared.", "r²SCAN+rVV10 can give a metal moments that are too large, or that the real one lacks, and can choose the wrong order."], "caution": "Some of these results are doubtful; see the notes after them.", "structure": {"cell": {"a": 3.174, "c": 12.288}, "sites": [["V", "1a", 0, 0, 0], ["Mo", "1d", "1/3", "2/3", 0.5], ["S", "2g", 0, 0, 0.3735], ["S", "2h", "1/3", "2/3", 0.1204]], "relaxed_in": "r²SCAN+rVV10", "before_relaxation": {"source": "a calculated one from the Open Quantum Materials Database", "space_group": "P-6m2", "cell": {"a": 3.177, "c": 12.713}, "sites": [["V", "1a", 0, 0, 0], ["Mo", "1d", "1/3", "2/3", 0.5], ["S", "2g", 0, 0, 0.3765], ["S", "2h", "1/3", "2/3", 0.1166]]}}, "values": {"formation_energy_eV_per_atom": -1.021, "energy_above_hull_meV_per_atom": 7, "cohesive_energy_eV_per_atom": 4.89, "band_gap_eV": 0.0, "states_at_fermi_level_per_eV_per_atom": 0.12, "unenhanced_sommerfeld_coefficient_mJ_per_K2_per_mol_of_atoms": 0.27, "density_g_per_cm3": 4.26, "volume_Å3_per_atom": 17.87, "magnetic_order": "ferromagnetic", "kind_of_order_is_decided_in_this_method": false, "net_moment_μB_per_formula_unit": 0.96, "dimensions_of_bonding": 2, "is_polar": false, "nearest_neighbours_Å": {"V–S": 2.36, "Mo–S": 2.4}, "neighbours": {"V": "6 S at 2.36 Å and 6 V at 3.17 Å [VS₆ trigonal prism]", "Mo": "6 S at 2.40 Å and 6 Mo at 3.17 Å [MoS₆ trigonal prism]", "S1": "3 Mo at 2.40 Å", "S2": "3 V at 2.36 Å"}, "lowest_mixture_of_other_formulas": [{"formula": "MoS2", "space_group": "P6_3/mmc", "share_of_atoms": 0.5, "formation_energy_eV_per_atom": -0.991, "structure_is_from": "the Materials Project"}, {"formula": "V5S8", "space_group": "C2/m", "share_of_atoms": 0.361, "formation_energy_eV_per_atom": -1.218, "structure_is_from": "the Materials Project"}, {"formula": "VS4", "space_group": "C2/c", "share_of_atoms": 0.139, "formation_energy_eV_per_atom": -0.661, "structure_is_from": "the Materials Project"}], "energy_above_that_mixture_meV_per_atom": 7}, "notes_on_the_results": {"notes": ["The states at the Fermi level are averaged over about 0.1 eV. Its bands overlap so little that this average may be what gives it most of them, so they and the Sommerfeld coefficient are only rough.", "The strongest bonds, judged by their lengths, form layers, and the shortest contact between those is S–S at 3.61 Å.", "The magnetic order is undecided, since the lowest states are too close to rank with confidence.", "It has no gap, as the valence and conduction bands overlap, by at least 0.13 eV.", "Its bands, in r²SCAN+rVV10, touch or overlap only slightly, and that functional can close a real gap."]}, "run_times": {"relaxation_and_ground_state": ["The learned potential PET-OMat, first guess at the structure, which DFT may not use (6 atoms): 11 s on 4 vCPUs (AMD EPYC).", "r²SCAN+rVV10 single point, 3 runs (6 atoms): from 7 s (98 k-points, spin-polarised) to 13 s (576 k-points, spin-polarised, light settings) on 4 vCPUs (AMD EPYC), summing to 29 s.", "r²SCAN+rVV10 single point, 5 runs (spin-polarised, light settings): from 10 s (12 atoms, 288 k-points) to 37 s (24 atoms, 144 k-points) on 16 vCPUs (AMD EPYC), summing to 1.9 min.", "r²SCAN+rVV10 relaxation, 4 runs (spin-polarised): from 10 s (6 atoms, 243 k-points, 8 steps) to 20 s (12 atoms, 512 k-points, 2 steps) on 16 vCPUs (AMD EPYC), summing to 58 s.", "r²SCAN+rVV10 single point with band energies, 2 runs (6 atoms, 1,024 k-points, spin-polarised): 16 s (bands at 204 k-points) and 16 s (bands at 530 k-points) on 16 vCPUs (AMD EPYC).", "r²SCAN+rVV10 single point with band energies, 3 runs (6 atoms, 1,024 k-points, spin-polarised): from 22 s (bands at 14 k-points) to 27 s (bands at 13 k-points) on 4 vCPUs (AMD EPYC), summing to 74 s.", "Together these used 62 vCPU-minutes."]}}